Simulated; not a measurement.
{"formula": "Na6P4O10·4H2O", "space_group": "P-1", "property": "orbital make-up of the electronic states", "method": {"name": "r²SCAN, with Löwdin's projections of the states", "program": "our DFT code", "known_error": "In our tests on 61 crystals, our DFT code and VASP agreed within 0.05 eV on a centre and 1 point on a share nine times in ten, but another choice of orbitals often changes a share by 10 to 60% of itself, and typically moves a centre by 0.1 eV, or by 0.3 for an early metal's d and 0.7 for a metal's p."}, "notes": ["Our DFT code projects the states on free atoms' orbitals, made orthogonal by Löwdin's method, and our own script averages over energy, so counts and shares are approximate.", "A shell's centre is the mean energy of the middle 80% of its filled states, over all its element's atoms, and its marks are the means around their 10% and 90% points. Its count includes its share of the bonds, so a formally empty shell has one too.", "What a shell has below the lowest energy that is counted, as in the 2s bands of N, O and F, is left out, so its count can be short.", "Energies are from the valence-band top, and states are counted down to −12 eV. A shell may have gaps between its marks, so its centre is a mean and needn't be a level. Weight in a distant band can pull a mark far out, and the centre too.", "The shares of the highest filled and the lowest empty state are means over any states that are degenerate with them. Those within 0.3 eV can differ, since a flatter band nearby can outweigh that state.", "The rest of the states lies in shells that aren't named, such as most elements' outer s, or in no orbital, as between the atoms. At the lowest empty state it is so large that the named shells are a poor description. Most metals' empty p shells aren't projected on, so their neighbours' counts and shares take in part of that weight.", "The remaining notes are on the crystal's structure and ground state.", "The gap in r²SCAN is typically 20 to 30% too narrow, by our tests."], "structure": {"cell": {"a": 5.982, "b": 6.149, "c": 11.376, "alpha": 99.1, "beta": 95.97, "gamma": 117.62}, "sites": [["Na", "2i", 0.0766, 0.1739, 0.3802], ["Na", "2i", 0.2727, 0.3062, 0.081], ["Na", "2i", 0.3323, 0.491, 0.6451], ["H", "2i", 0.0921, 0.3694, 0.8535], ["H", "2i", 0.2236, 0.8042, 0.0137], ["H", "2i", 0.2399, 0.8924, 0.8893], ["H", "2i", 0.2533, 0.2314, 0.8254], ["P", "2i", 0.3423, 0.8342, 0.4293], ["P", "2i", 0.4067, 0.9249, 0.2513], ["O", "2i", 0.084, 0.8172, 0.443], ["O", "2i", 0.1822, 0.9039, 0.9661], ["O", "2i", 0.2345, 0.679, 0.1558], ["O", "2i", 0.2687, 0.3961, 0.8581], ["O", "2i", 0.3054, 0.9748, 0.7468], ["O", "2i", 0.3289, 0.1279, 0.2479], ["O", "2i", 0.3707, 0.6054, 0.4428]], "relaxed_in": "r²SCAN", "starting_structure": "a calculated one from the Materials Project"}, "values": {"filled_shells": {"H 1s": {"electrons_per_atom": 0.4, "centre_eV": -7.89, "lower_mark_eV": -8.7, "upper_mark_eV": -4.7}, "P 3p": {"electrons_per_atom": 1.8, "centre_eV": -5.66, "lower_mark_eV": -9.8, "upper_mark_eV": -1.8}, "O 2p": {"electrons_per_atom": 5.1, "centre_eV": -3.72, "lower_mark_eV": -7.3, "upper_mark_eV": -1.7}}, "shares_within_0.3_eV_of_the_valence_band_top_percent": {"O 2p": 62, "P 3p": 23, "H 1s": 1, "the rest": 14}, "shares_within_0.3_eV_of_the_conduction_band_bottom_percent": {"P 3p": 44, "O 2p": 17, "H 1s": 1, "the rest": 38}, "shares_of_the_highest_filled_state_percent": {"O 2p": 64, "P 3p": 24, "the rest": 12}, "shares_of_the_lowest_empty_state_percent": {"P 3p": 36, "O 2p": 13, "H 1s": 4, "the rest": 47}}, "ground_state": {"method": "r²SCAN", "program": "our DFT code", "energy_above_hull_meV_per_atom": 72, "magnetic_order": "none"}, "run_times": {"this_property": ["Our DFT code, r²SCAN single point with density of states (32 atoms, 75 k-points, 605-point k-mesh for the density of states): 67 s on 16 vCPUs (AMD EPYC)."]}}